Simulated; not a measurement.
{"formula": "KGd(SeO4)2", "space_group": "P-3m1", "property": "relaxed structure and formation energy", "method": {"name": "r²SCAN", "program": "dft", "known_error": "On oxides and halides in our tests, it missed measured formation enthalpies by 0.07 eV per atom and volumes by 1% on average. Its competing phases and elements may have used any of our builds. Put on one zero, their energies agreed within 0.13 meV per atom in nine of ten, but about one magnetic run in fifty ended in another state."}, "notes": ["The hull is built from a list of measured and predicted phases of these elements, in the same method. Most of those were relaxed by a learned potential and then loosely by DFT, which in a few left the potential's cell as it was.", "A label such as O1 counts that element's sites, in the structure's order.", "Our list of phases has no other structure of this formula, so none was compared.", "The gap in r²SCAN is typically 20 to 30% too narrow, by our tests.", "r²SCAN can choose the wrong magnetic order, or give one to a crystal that really has none."], "caution": "Some of these results are doubtful; see the notes after them.", "structure": {"cell": {"a": 5.682, "c": 7.596}, "sites": [["K", "1a", 0, 0, 0], ["Gd", "1b", 0, 0, 0.5], ["Se", "2d", "1/3", "2/3", 0.2304], ["O", "2d", "1/3", "2/3", 1.0184], ["O", "6i", 0.1771, 0.8229, 0.3092]], "relaxed_in": "r²SCAN", "before_relaxation": {"source": "a calculated one from the Open Quantum Materials Database", "space_group": "P-3m1", "cell": {"a": 5.656, "c": 7.317}, "sites": [["K", "1a", 0, 0, 0], ["Gd", "1b", 0, 0, 0.5], ["Se", "2d", "1/3", "2/3", 0.2197], ["O", "2d", "1/3", "2/3", 0.9959], ["O", "6i", 0.1751, 0.8249, 0.3038]]}}, "values": {"formation_energy_eV_per_atom": -1.646, "energy_above_hull_meV_per_atom": 0, "cohesive_energy_eV_per_atom": 4.37, "band_gap_eV": 4.59, "gap_is_direct": false, "least_direct_gap_eV": 4.67, "density_g_per_cm3": 3.77, "volume_Å3_per_atom": 17.7, "magnetic_order": "ferromagnetic", "kind_of_order_is_decided_in_this_method": false, "net_moment_μB_per_formula_unit": 7.0, "dimensions_of_bonding": 3, "is_polar": false, "nearest_neighbours_Å": {"Se–O": 1.61, "Gd–O": 2.27, "K–O": 2.92}, "neighbours": {"K": "12 O (6 at 2.92 and 6 at 3.28 Å)", "Gd": "6 O at 2.27 Å [GdO₆ octahedron, angles 83 to 97°]", "Se": "4 O (1 at 1.61 and 3 at 1.65 Å) [SeO₄ tetrahedron]", "O1": "1 Se at 1.61 Å and 3 K at 3.28 Å", "O2": "1 Se at 1.65 Å, 1 Gd at 2.27 Å and 1 K at 2.92 Å"}, "shortest_distances_of_other_pairs_Å": {"K–Gd": 3.8}, "lowest_mixture_of_other_formulas": [{"formula": "Gd2(SeO4)3", "space_group": "R-3c", "share_of_atoms": 0.708, "formation_energy_eV_per_atom": -1.682, "structure_is_by_analogy": true}, {"formula": "K2SeO4", "space_group": "Pnma", "share_of_atoms": 0.292, "formation_energy_eV_per_atom": -1.55, "structure_is_from": "the Materials Project"}], "energy_above_that_mixture_meV_per_atom": -2}, "notes_on_the_results": {"notes": ["DFT reaches this structure both by itself and after a learned potential has taken the relaxation's first steps. No distortion of lower symmetry was looked for, except any that an order of spins or orbitals brings, so the crystal may be unstable against one.", "Another state ties with parallel spins, which are shown by convention.", "The lowest orders that were compared lie within 1 meV per magnetic atom of each other, so in this method the crystal would order only below about 10 K, if at all, unless other pairs of spins couple more strongly.", "Through its 6 O, Gd shares corners with 6 Se. Through its 4 O, Se shares corners with 3 Gd. That count leaves out K.", "The formation energy is relative to bcc K, ferromagnetic hcp Gd, trigonal Se and O₂ molecules.", "The relaxed crystal is itself among the listed phases, one from OQMD.", "The magnetic order is undecided, since the lowest states are too close to rank with confidence.", "The gap depends on the order: in r²SCAN and on the same k-points, another state, with opposed spins and no net moment, has a gap that is 0.11 eV wider.", "The band gap is indirect, from K to Γ. Both edges of the gap belong to the majority spin. The least direct gap within one spin lies at Γ."]}, "run_times": {"relaxation_and_ground_state": ["The learned potential PET-OMat, first guess at the structure, which DFT may not use (12 atoms): 15 s on 4 vCPUs (AMD EPYC).", "r²SCAN single point, 8 runs (spin-polarised): from 11 s (12 atoms, 48 k-points, light settings) to 32 s (24 atoms, 24 k-points, light settings) on 4 vCPUs (Intel Xeon), summing to 2.8 min.", "r²SCAN single point, 2 runs (spin-polarised): 29 s (12 atoms, 288 k-points) and 47 s (24 atoms, 144 k-points) on 16 vCPUs (Intel Xeon).", "r²SCAN relaxation, 2 runs (12 atoms, spin-polarised): 29 s (36 k-points, 6 steps) and 51 s (48 k-points, 7 steps) on 4 vCPUs (Intel Xeon).", "r²SCAN single point with band energies, 2 runs (12 atoms, 288 k-points, spin-polarised): 8 s (bands at 14 k-points) and 13 s (bands at 39 k-points) on 16 vCPUs (Intel Xeon).", "Together these used 43 vCPU-minutes."]}}